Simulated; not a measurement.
{"formula": "RbCdZrF7", "space_group": "Cmcm", "property": "Seebeck coefficient against doping and temperature", "of": {"carriers": "electrons"}, "method": {"name": "Boltzmann equation at a constant relaxation time, on HSE06's bands with spin–orbit coupling, as our own script fitted them to its levels and r²SCAN's", "program": "The DFT code and BoltzTraP2 26.3.1", "known_error": "In our only tests with gaps over 1 eV in r²SCAN, on three oxides and TiCoSb, whose gaps reach 2.2 eV, it fell short of all 14 measured coefficients, typically by a third. Our checks add no k-points between the lines that a note describes, so a value can occasionally be off by several times what they show, above all where many bands cross near an edge, as in a supercell."}, "notes": ["Each mass is that of one parabolic band with as many electrons and the same conductivity or Seebeck coefficient.", "The values without an axis are for grains of all orientations side by side.", "While one sign of carrier conducts, the coefficient depends on how the relaxation time changes with energy, and not on its length. The second set of values has scattering in proportion to the density of states, which in doped crystals missed measurements by more, nearly always falling short, and sometimes had the wrong sign.", "The highest power factor is sought among the dopings of 10¹⁷ to 10²¹ per cm³ that give the coefficient the carriers' own sign, and leave the Fermi level within 0.5 eV of the gap.", "Doping only moves the Fermi level in the static crystal's bands, which is crude at 10²¹ per cm³. Phonon drag and polarons are left out, and whether the crystal can be so doped or so heated isn't calculated.", "The remaining notes are on the crystal's structure and ground state.", "The gap of a halide in r²SCAN is typically 25 to 35% too narrow, by our tests."], "structure": {"cell": {"a": 6.825, "b": 11.088, "c": 8.524}, "sites": [["Rb", "4a", 0, 0, 0], ["Cd", "4c", 0, 0.3082, 0.25], ["Zr", "4c", 0, 0.6939, 0.25], ["F", "4c", 0, 0.51, 0.25], ["F", "8f", 0, 0.2948, 0.5132], ["F", "8g", 0.1775, 0.8498, 0.25], ["F", "8g", 0.2047, 0.1419, 0.25]], "relaxed_in": "r²SCAN", "starting_structure": "a calculated one from the Materials Project"}, "values": {"net_doping_per_cm3": [1e+18, 1e+19, 1e+20, 1e+21], "seebeck_coefficient_microvolt_per_K": {"300 K": [-429, -236, -81, null], "600 K": [-519, -323, -143, null], "900 K": [-573, -376, -188, -49]}, "seebeck_coefficient_with_scattering_by_density_of_states_microvolt_per_K": {"300 K": [-384, -194, -54, null], "600 K": [-472, -276, -103, null], "900 K": [-523, -326, -142, -16]}, "seebeck_coefficient_by_axis_microvolt_per_K": {"a": {"300 K": [-429, -237, -82, null], "600 K": [-520, -324, -144, null], "900 K": [-574, -377, -190, -54]}, "b": {"300 K": [-429, -236, -81, null], "600 K": [-519, -323, -144, null], "900 K": [-573, -376, -189, -50]}, "c": {"300 K": [-429, -236, -81, null], "600 K": [-518, -322, -142, null], "900 K": [-571, -373, -185, -44]}}, "conductivity_over_relaxation_time_1e18_per_ohm_m_s": {"300 K": [0.046, 0.45, 4.4, null], "600 K": [0.044, 0.44, 4.3, null], "900 K": [0.042, 0.42, 4.1, 28]}, "conductivity_over_relaxation_time_by_axis_1e18_per_ohm_m_s": {"a": {"300 K": [0.046, 0.45, 4.4, null], "600 K": [0.044, 0.44, 4.3, null], "900 K": [0.043, 0.43, 4.1, 29]}, "b": {"300 K": [0.045, 0.44, 4.3, null], "600 K": [0.043, 0.43, 4.2, null], "900 K": [0.041, 0.41, 4.0, 27]}, "c": {"300 K": [0.047, 0.46, 4.5, null], "600 K": [0.045, 0.45, 4.4, null], "900 K": [0.043, 0.43, 4.1, 26]}}, "fermi_level_above_the_conduction_band_bottom_eV": {"300 K": [-0.06, 0.0, 0.12, null], "600 K": [-0.18, -0.06, 0.1, 0.5], "900 K": [-0.32, -0.14, 0.07, 0.45]}, "conductivity_mass_in_electron_masses": {"300 K": [0.62, 0.62, 0.64, null], "600 K": [0.64, 0.64, 0.66, null], "900 K": [0.67, 0.67, 0.69, 1.0]}, "seebeck_mass_in_electron_masses": {"300 K": [0.61, 0.61, 0.61, null], "600 K": [0.61, 0.61, 0.61, null], "900 K": [0.62, 0.62, 0.62, 0.55]}, "highest_power_factor_over_relaxation_time_1e10_W_per_m_K2_s": {"300 K": 3.2, "600 K": null, "900 K": 15}, "doping_at_that_power_factor_per_cm3": {"300 K": 4e+19, "600 K": null, "900 K": 2e+20}, "seebeck_coefficient_at_that_power_factor_microvolt_per_K": {"300 K": -132, "600 K": null, "900 K": -142}, "gap_of_these_bands_eV": 7.54}, "ground_state": {"method": "r²SCAN", "program": "dft", "energy_above_hull_meV_per_atom": 2, "magnetic_order": "none"}, "notes_on_the_results": {"notes": ["The bands are r²SCAN's, corrected by a fit to HSE06's own levels at 37 k-points. Near the edges the fit misses a point that is left out of it by about 1 meV, on average.", "The bands have a gap of 7.54 eV, against a gap of 6.12 eV in r²SCAN with spin–orbit coupling.", "Within 0.3 eV of their bottom, the conduction bands have minima at Γ (one valley).", "The sums count the calculated bands' states within 1.2 eV of the band edges, with BoltzTraP2's limit on the Fermi function's argument (fd._FD_XMAX) set to 60. For the second set, our script finds the mean squared velocity at each energy in bins of 0.005 meV, on up to eight randomly shifted k-meshes.", "BoltzTraP2 interpolated the bands from 216 k-points that symmetry leaves distinct, and misses further points near the edges by about 1 meV. The crystal's lattice planes lie up to 8.5 Å apart, so each k-point near a band edge was put on a line of 12 across the zone, at right angles to those planes. As a check, the sums were repeated with lines of half as many, and with a Fourier series that is smoother from one line to the next, each time with other random shifts. That changes the given tables of Seebeck coefficients and conductivities by 5% or less, with a coefficient's size taken as at least 86 μV/K and at most 500. Any that it changes by over 5%, or doesn't give, is null, as is an axis's coefficient wherever its conductivity is. So is any mass or power factor that rests on one, or itself changes by over 10%, or whose best doping isn't settled.", "A Seebeck coefficient is also null where the Fermi level would lie over 0.5 eV beyond the gap, which wasn't calculated."]}, "run_times": {"this_property": ["r²SCAN+SOC single point with band energies, 5 runs (20 atoms, 36 k-points): from 10 s (bands at 8 k-points) to 49 s (bands at 53 k-points) on 16 vCPUs, summing to 2.2 min.", "Gaussian-process model of a hybrid's correction to the bands, 3 runs: 1 s each on 4 vCPUs (AMD EPYC), summing to 3 s.", "HSE06+SOC single point with band energies, 4 runs (20 atoms, 16 k-points, light settings): from 78 s (bands at 6 k-points) to 2.7 min (bands at 9 k-points) on 32 vCPUs (Intel Xeon), summing to 8.2 min.", "r²SCAN+SOC single point with band energies, 2 runs (20 atoms, 36 k-points): 97 s (bands at 79 k-points) and 2.3 min (bands at 78 k-points) on 16 vCPUs (Intel Xeon).", "BoltzTraP2, band interpolation and Boltzmann transport, 3 runs (20 atoms, 22 bands): from 23 s to 24 s (both of those: 216 irreducible k-points) on 4 vCPUs (AMD EPYC), summing to 70 s.", "BoltzTraP2, band interpolation and search for valleys (20 atoms, 22 bands, 65 irreducible k-points): 3 s on 4 vCPUs (AMD EPYC).", "Together these used 6.1 vCPU-hours."]}}